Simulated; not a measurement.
{"formula": "Ba4CuIr2O9", "space_group": "P1", "property": "electric field gradients and quadrupole couplings", "method": {"name": "r²SCAN+U (U = 3 eV on Cu)", "program": "dft", "known_error": "These runs use the DFT code's usual PAW data, as the ground state did."}, "notes": ["The gradients are for atoms at rest. Vzz is the tensor's principal value of largest size. A coupling is the size of eQVzz/h, for the isotope's tabulated quadrupole moment Q (Stone, IAEA, INDC(NDS)-0833, 2021). A site's number counts its element's sites in the structure's order.", "Spin–orbit coupling is left out, which can move the gradients at and beside Ir. In our tests it moved some heavy elements' by next to nothing, and Bi's in Bi₂Se₃ by over half.", "The gradients are those of the magnetic state, whose order, uneven filling of the orbitals or slight distortion can give a site a gradient or an asymmetry that the structure's symmetry forbids. Where it makes a site's atoms differ, the largest is given. An NQR line leaves out the hyperfine field of that order, which would split it.", "The remaining notes are on the crystal's structure and ground state.", "In our tests on ten oxides and oxychlorides of divalent Cu, the gap in r²SCAN with a U missed measured ones by 0.4 eV on average, and was from 1.0 too narrow to 0.4 too wide.", "r²SCAN+U can choose the wrong magnetic order, or give one to a crystal that really has none.", "Where Cu is beyond divalent, the gap and the moments can be false: r²SCAN with a U gave both to LaCuO₃, whose films are paramagnetic metals (Wang et al., arXiv:2504.07369, 2025)."], "caution": "Some of these results are doubtful; see the notes after them.", "values": {"sites": {"Ba1": {"Vzz_1e21_V_per_m2": -13.6, "asymmetry": 0.83, "isotope": "137Ba", "quadrupole_coupling_size_MHz": 77.3, "highest_NQR_line_MHz": 42.9}, "Ba2": {"Vzz_1e21_V_per_m2": 11.9, "asymmetry": 0.66, "isotope": "137Ba", "quadrupole_coupling_size_MHz": 67.7, "highest_NQR_line_MHz": 36.2}, "Ba3": {"Vzz_1e21_V_per_m2": -6.09, "asymmetry": 0.93, "isotope": "137Ba", "quadrupole_coupling_size_MHz": 34.7, "highest_NQR_line_MHz": 19.7}, "Ba4": {"Vzz_1e21_V_per_m2": 7.24, "asymmetry": 0.75, "isotope": "137Ba", "quadrupole_coupling_size_MHz": 41.3, "highest_NQR_line_MHz": 22.5}, "Ba5": {"Vzz_1e21_V_per_m2": 9.44, "asymmetry": 0.09, "isotope": "137Ba", "quadrupole_coupling_size_MHz": 53.9, "highest_NQR_line_MHz": 27.0}, "Ba6": {"Vzz_1e21_V_per_m2": 12.3, "asymmetry": 0.45, "isotope": "137Ba", "quadrupole_coupling_size_MHz": 70.3, "highest_NQR_line_MHz": 36.3}, "Ba7": {"Vzz_1e21_V_per_m2": 12.0, "asymmetry": 0.82, "isotope": "137Ba", "quadrupole_coupling_size_MHz": 68.6, "highest_NQR_line_MHz": 38.0}, "Ba8": {"Vzz_1e21_V_per_m2": 8.49, "asymmetry": 0.53, "isotope": "137Ba", "quadrupole_coupling_size_MHz": 48.5, "highest_NQR_line_MHz": 25.4}, "Ba9": {"Vzz_1e21_V_per_m2": 10.6, "asymmetry": 0.62, "isotope": "137Ba", "quadrupole_coupling_size_MHz": 60.3, "highest_NQR_line_MHz": 32.0}, "Ba10": {"Vzz_1e21_V_per_m2": 5.83, "asymmetry": 0.26, "isotope": "137Ba", "quadrupole_coupling_size_MHz": 33.3, "highest_NQR_line_MHz": 16.8}, "Ba11": {"Vzz_1e21_V_per_m2": -6.28, "asymmetry": 0.92, "isotope": "137Ba", "quadrupole_coupling_size_MHz": 35.8, "highest_NQR_line_MHz": 20.3}, "Ba12": {"Vzz_1e21_V_per_m2": 8.4, "asymmetry": 0.57, "isotope": "137Ba", "quadrupole_coupling_size_MHz": 47.9, "highest_NQR_line_MHz": 25.2}, "Cu1": {"Vzz_1e21_V_per_m2": -8.48, "asymmetry": 0.2, "isotope": "63Cu", "quadrupole_coupling_size_MHz": 45.1, "highest_NQR_line_MHz": 22.7}, "Cu2": {"Vzz_1e21_V_per_m2": -8.36, "asymmetry": 0.21, "isotope": "63Cu", "quadrupole_coupling_size_MHz": 44.5, "highest_NQR_line_MHz": 22.4}, "Cu3": {"Vzz_1e21_V_per_m2": -8.17, "asymmetry": 0.2, "isotope": "63Cu", "quadrupole_coupling_size_MHz": 43.5, "highest_NQR_line_MHz": 21.9}, "Ir1": {"Vzz_1e21_V_per_m2": 42.0, "asymmetry": 0.21, "Vzz_axis": "at 53° to its shortest bond (to O)", "isotope": "191Ir", "quadrupole_coupling_size_MHz": 829, "highest_NQR_line_MHz": 417}, "Ir2": {"Vzz_1e21_V_per_m2": 42.3, "asymmetry": 0.14, "Vzz_axis": "at 54° to its shortest bond (to O)", "isotope": "191Ir", "quadrupole_coupling_size_MHz": 834, "highest_NQR_line_MHz": 419}, "Ir3": {"Vzz_1e21_V_per_m2": 38.9, "asymmetry": 0.18, "Vzz_axis": "along a", "isotope": "191Ir", "quadrupole_coupling_size_MHz": 768, "highest_NQR_line_MHz": 386}, "Ir4": {"Vzz_1e21_V_per_m2": 38.7, "asymmetry": 0.1, "Vzz_axis": "along a", "isotope": "191Ir", "quadrupole_coupling_size_MHz": 763, "highest_NQR_line_MHz": 382}, "Ir5": {"Vzz_1e21_V_per_m2": 42.2, "asymmetry": 0.1, "Vzz_axis": "along a", "isotope": "191Ir", "quadrupole_coupling_size_MHz": 832, "highest_NQR_line_MHz": 417}, "Ir6": {"Vzz_1e21_V_per_m2": 42.1, "asymmetry": 0.18, "Vzz_axis": "at 53° to its shortest bond (to O)", "isotope": "191Ir", "quadrupole_coupling_size_MHz": 831, "highest_NQR_line_MHz": 418}, "O1": {"Vzz_1e21_V_per_m2": -11.2, "asymmetry": 0.03, "isotope": "17O", "quadrupole_coupling_size_MHz": 6.91, "highest_NQR_line_MHz": 2.07}, "O2": {"Vzz_1e21_V_per_m2": 10.3, "asymmetry": 0.36, "isotope": "17O", "quadrupole_coupling_size_MHz": 6.4, "highest_NQR_line_MHz": 1.87}, "O3": {"Vzz_1e21_V_per_m2": -8.47, "asymmetry": 0.76, "isotope": "17O", "quadrupole_coupling_size_MHz": 5.24, "highest_NQR_line_MHz": 1.44}, "O4": {"Vzz_1e21_V_per_m2": -8.44, "asymmetry": 0.76, "isotope": "17O", "quadrupole_coupling_size_MHz": 5.22, "highest_NQR_line_MHz": 1.44}, "O5": {"Vzz_1e21_V_per_m2": -9.7, "asymmetry": 0.13, "isotope": "17O", "quadrupole_coupling_size_MHz": 6.01, "highest_NQR_line_MHz": 1.8}, "O6": {"Vzz_1e21_V_per_m2": -11.1, "asymmetry": 0.09, "isotope": "17O", "quadrupole_coupling_size_MHz": 6.85, "highest_NQR_line_MHz": 2.05}, "O7": {"Vzz_1e21_V_per_m2": -10.8, "asymmetry": 0.15, "isotope": "17O", "quadrupole_coupling_size_MHz": 6.68, "highest_NQR_line_MHz": 1.99}, "O8": {"Vzz_1e21_V_per_m2": 10.1, "asymmetry": 0.41, "isotope": "17O", "quadrupole_coupling_size_MHz": 6.26, "highest_NQR_line_MHz": 1.82}, "O9": {"Vzz_1e21_V_per_m2": -8.51, "asymmetry": 0.59, "isotope": "17O", "quadrupole_coupling_size_MHz": 5.27, "highest_NQR_line_MHz": 1.49}, "O10": {"Vzz_1e21_V_per_m2": -8.81, "asymmetry": 0.61, "isotope": "17O", "quadrupole_coupling_size_MHz": 5.45, "highest_NQR_line_MHz": 1.54}, "O11": {"Vzz_1e21_V_per_m2": -8.96, "asymmetry": 0.73, "isotope": "17O", "quadrupole_coupling_size_MHz": 5.54, "highest_NQR_line_MHz": 1.53}, "O12": {"Vzz_1e21_V_per_m2": -8.64, "asymmetry": 0.74, "isotope": "17O", "quadrupole_coupling_size_MHz": 5.35, "highest_NQR_line_MHz": 1.48}, "O13": {"Vzz_1e21_V_per_m2": 10.6, "asymmetry": 0.38, "isotope": "17O", "quadrupole_coupling_size_MHz": 6.54, "highest_NQR_line_MHz": 1.91}, "O14": {"Vzz_1e21_V_per_m2": 10.8, "asymmetry": 0.37, "isotope": "17O", "quadrupole_coupling_size_MHz": 6.66, "highest_NQR_line_MHz": 1.95}, "O15": {"Vzz_1e21_V_per_m2": -8.49, "asymmetry": 0.73, "isotope": "17O", "quadrupole_coupling_size_MHz": 5.26, "highest_NQR_line_MHz": 1.46}, "O16": {"Vzz_1e21_V_per_m2": -8.94, "asymmetry": 0.73, "isotope": "17O", "quadrupole_coupling_size_MHz": 5.54, "highest_NQR_line_MHz": 1.53}, "O17": {"Vzz_1e21_V_per_m2": -8.71, "asymmetry": 0.58, "isotope": "17O", "quadrupole_coupling_size_MHz": 5.39, "highest_NQR_line_MHz": 1.53}, "O18": {"Vzz_1e21_V_per_m2": -8.86, "asymmetry": 0.6, "isotope": "17O", "quadrupole_coupling_size_MHz": 5.49, "highest_NQR_line_MHz": 1.55}, "O19": {"Vzz_1e21_V_per_m2": 9.83, "asymmetry": 0.44, "isotope": "17O", "quadrupole_coupling_size_MHz": 6.08, "highest_NQR_line_MHz": 1.76}, "O20": {"Vzz_1e21_V_per_m2": -10.8, "asymmetry": 0.14, "isotope": "17O", "quadrupole_coupling_size_MHz": 6.67, "highest_NQR_line_MHz": 1.99}, "O21": {"Vzz_1e21_V_per_m2": -10.8, "asymmetry": 0.14, "isotope": "17O", "quadrupole_coupling_size_MHz": 6.66, "highest_NQR_line_MHz": 1.99}, "O22": {"Vzz_1e21_V_per_m2": -10.1, "asymmetry": 0.13, "isotope": "17O", "quadrupole_coupling_size_MHz": 6.26, "highest_NQR_line_MHz": 1.87}, "O23": {"Vzz_1e21_V_per_m2": -8.64, "asymmetry": 0.74, "isotope": "17O", "quadrupole_coupling_size_MHz": 5.35, "highest_NQR_line_MHz": 1.48}, "O24": {"Vzz_1e21_V_per_m2": -8.36, "asymmetry": 0.74, "isotope": "17O", "quadrupole_coupling_size_MHz": 5.17, "highest_NQR_line_MHz": 1.43}, "O25": {"Vzz_1e21_V_per_m2": 10.4, "asymmetry": 0.34, "isotope": "17O", "quadrupole_coupling_size_MHz": 6.42, "highest_NQR_line_MHz": 1.89}, "O26": {"Vzz_1e21_V_per_m2": -10.0, "asymmetry": 0.09, "isotope": "17O", "quadrupole_coupling_size_MHz": 6.21, "highest_NQR_line_MHz": 1.86}, "O27": {"Vzz_1e21_V_per_m2": -11.0, "asymmetry": 0.02, "isotope": "17O", "quadrupole_coupling_size_MHz": 6.79, "highest_NQR_line_MHz": 2.04}}}, "structure": {"cell": {"a": 8.138, "b": 10.196, "c": 10.22, "alpha": 60.27, "beta": 89.84, "gamma": 90}, "sites": [["Ba", "1a", 0, 0, 0], ["Ba", "1a", 0.0007, 0.6526, 0.6798], ["Ba", "1a", 0.2467, 0.3001, 0.0134], ["Ba", "1a", 0.2537, 0.0086, 0.659], ["Ba", "1a", 0.2529, 0.6572, 0.3652], ["Ba", "1a", 0.4947, 0.6804, 0.6824], ["Ba", "1a", 0.4992, 0.9682, 0.0308], ["Ba", "1a", 0.504, 0.3178, 0.3292], ["Ba", "1a", 0.7467, 0.6323, 0.3394], ["Ba", "1a", 0.7498, 0.3377, 0.9995], ["Ba", "1a", 0.7493, 0.9942, 0.6964], ["Ba", "1a", 0.9988, 0.3202, 0.3488], ["Cu", "1a", 0.26, 0.6029, 0.0636], ["Cu", "1a", 0.5003, 0.3253, 0.7324], ["Cu", "1a", 0.7404, 0.9331, 0.3992], ["Ir", "1a", 0.0863, 0.9926, 0.3374], ["Ir", "1a", 0.1536, 0.3285, 0.6683], ["Ir", "1a", 0.3943, 0.9911, 0.3383], ["Ir", "1a", 0.6058, 0.6625, 0.0058], ["Ir", "1a", 0.8464, 0.3271, 0.6707], ["Ir", "1a", 0.9139, 0.6662, 1.0019], ["O", "1a", 0.0014, 0.1708, 0.668], ["O", "1a", 0.0403, 0.8322, 0.8459], ["O", "1a", 0.0726, 0.6569, 0.1549], ["O", "1a", 0.0751, 0.5243, 0.9935], ["O", "1a", 0.2389, 0.8331, 0.5115], ["O", "1a", 0.2421, 0.1562, 0.3287], ["O", "1a", 0.2407, 0.9787, 0.184], ["O", "1a", 0.2843, 0.3322, 0.5042], ["O", "1a", 0.313, 0.4728, 0.6791], ["O", "1a", 0.3119, 0.1766, 0.8185], ["O", "1a", 0.4466, 0.5156, 1.0002], ["O", "1a", 0.4491, 0.6463, 0.166], ["O", "1a", 0.4696, 0.8287, 0.8534], ["O", "1a", 0.5291, 0.145, 0.1727], ["O", "1a", 0.552, 0.8315, 0.3545], ["O", "1a", 0.5525, -0.0018, 0.4848], ["O", "1a", 0.6857, 0.4754, 0.6725], ["O", "1a", 0.6896, 0.1798, 0.8278], ["O", "1a", 0.715, 0.3183, 0.5136], ["O", "1a", 0.758, 0.6724, 0.8396], ["O", "1a", 0.7589, 0.8178, 0.018], ["O", "1a", 0.7609, 0.4914, 0.1618], ["O", "1a", 0.9258, -0.0001, 0.4801], ["O", "1a", 0.927, 0.8387, 0.3482], ["O", "1a", 0.9598, 0.1486, 0.1722], ["O", "1a", 0.9993, 0.3314, 0.8314], ["O", "1a", 0.9987, 0.4864, 0.5123]], "relaxed_in": "r²SCAN+U (U = 3 eV on Cu)", "starting_structure": "a guess, made by putting other elements into another crystal's structure, and relaxing or resizing it with learned potentials"}, "ground_state": {"method": "r²SCAN+U", "program": "dft", "energy_above_hull_meV_per_atom": 0, "magnetic_order": "ferromagnetic", "kind_of_order_is_decided_in_this_method": false}, "notes_on_the_results": {"notes": ["By Löwdin's projections in the DFT code, Ir2's d orbitals hold 7.06 electrons, and dxy + dx²−y² − (dxz + dyz)/2 − dz² is +0.60, with z along the axis of Vzz; Ir5's d orbitals hold 7.06 electrons, and dxy + dx²−y² − (dxz + dyz)/2 − dz² is +0.60, with z along the axis of Vzz; Ir6's d orbitals hold 7.05 electrons, and dxy + dx²−y² − (dxz + dyz)/2 − dz² is +0.61, with z along the axis of Vzz. These counts move charge from anions to cations, so they compare only between sites with like neighbours, and to about 0.03 electron. A positive imbalance makes Vzz more positive, but uneven p orbitals, which aren't counted, often outweigh it.", "The gradient at Ir1, Ir2, Ir3, Ir4, Ir5 and Ir6 is less sure than the known error says.", "Where the asymmetry is near 1, Vzz's sign and axis say little.", "The remaining notes are on the crystal's structure and ground state.", "The magnetic order is undecided, since the lowest states are too close to rank with confidence.", "The electrons with a U may settle in several states, and this is the lowest that a search found in this cell.", "The ground state's band edges weren't searched for again with spin–orbit coupling, so its gap with that may be too wide."]}, "run_times": {"this_property": ["r²SCAN+U single point with electric field gradients (48 atoms, 64 k-points, spin-polarised): 4.9 min on 16 vCPUs (Intel Xeon).", "r²SCAN+U single point (48 atoms, 64 k-points, spin-polarised): 8.8 min on 16 vCPUs (AMD EPYC).", "Together these used 3.6 vCPU-hours."]}}